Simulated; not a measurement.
{"film": "amorphous In–Ga–Zn oxide (In:Ga:Zn = 1:3:6)", "defect": "one added H", "method": "Plane-wave PAW DFT in VASP 6.6.1, with the potentials In_d, Ga_d_GW, Zn, O and H, at 450 eV, in a periodic amorphous cell of about 72 metal atoms, made self-consistent at the one k-point (¼, ¼, ¼). Each run begins with a rough one in PBEsol, which in a charged cell gives a BRMIX warning, as it starts from neutral atoms. Every run is a single point at a structure that r²SCAN relaxed in our DFT code, in a cell that a learned potential had quenched. A defect's structure is a minimum from a search about one site. It needn't be the lowest there, nor its charge the stable one. The cell has one defect for about 100 O, and a uniform background cancels any charge. Its O are matched to the perfect film's by the least movement, which also names any vacant site, and a distance from the defect is from the nearest of that site and its H. r²SCAN and LAK are meta-GGAs, and HSE06 is a screened hybrid. A quadrupole coupling, as NMR sees it, is C_Q = eQV_zz/h, where V_zz is the largest principal value in size of the electric field gradient at the nucleus, with the atoms at rest and no spin. η is that tensor's asymmetry, from 0 to 1, and near 1 the sign of C_Q means little. Q is 2.85783 for ²H, −25.58 for ¹⁷O, 772 for ¹¹⁵In, 107 for ⁷¹Ga and 122 for ⁶⁷Zn, in mb (Pyykkö, Mol. Phys. 116, 1328, 2018), the last good to 8%. The cores are frozen, so their polarisation is left out. The atoms described are any H, any hydroxyl's O, the nearest metal to any H on metal and, where electrons are trapped, the nearby metal or pair of metals whose spheres gain most s electrons in r²SCAN. Beside an H, those must also match the metals that hold the electrons in our DFT code. If that leaves no O or no metal, the most changed one is added, which is that within 4 Å whose 1s level the defect moves most, up or down. In, Ga and Zn count as bonded to O within 2.65, 2.35 and 2.5 Å, and to H within 2.45, 2.2 and 2.25, and H to O within 1.3.", "film's_making": "The film is modelled by 8 cubic, periodic and stoichiometric cells of 154 atoms, with no surface and no hydrogen of their own. A learned potential cooled each from a melt, at 10 K/ps from 1,900 to 700 K, at no pressure. r²SCAN relaxed the cells to zero pressure, though a cube keeps a shear stress of about 1 GPa, and aged them: it put a vacancy (neutral, and +2) or a proton at each O, or a hydride beside each metal atom, relaxed, undid that and relaxed again, and kept any form that was over 0.04 eV lower with no O–O or metal–metal bond. A wider search can still find lower ones. A sputtered or ALD film isn't made so, and its structure may differ.", "known_errors": "Against PySCF's r²SCAN with all electrons in 11 small molecules, the gradients at In, Ga and Zn were on average 10 to 12% too small with the usual potentials, and 2 to 4% with semicore ones, which free the next s and p shells. With either they were about 4% too small at O, and 3% too large at H. In four cells of amorphous InGaZnO₄, semicore potentials raised In's by 10%, Ga's by 9% and Zn's by 4%. No value here is corrected for that. In five defects' cells with the usual potentials, a cutoff of 600 eV or four k-points moved an element's in r²SCAN by under 1% on average. No larger cell was tried, and no second code has repeated a film.", "lab_check": "Against seven measured couplings of Zn, Ga and O in crystalline oxides and hydroxides, r²SCAN's median miss was 20%, which misses our bar of 15%, LAK's 20% and HSE06's 18%. r²SCAN's were 20 to 26% too small at three Ga, 43% at the one Zn, and up to 17% too large at three O. With semicore potentials, which we tried afterwards, its median miss was 18%. We found none at In or H, or in a film.", "series": "Quadrupole couplings: added H atoms in amorphous In–Ga–Zn oxide (In:Ga:Zn = 1:3:6)", "cell": {"name": "cell 8, site 132", "atoms_with_no_defect": "In7 Ga21 Zn42 O84", "side_Å": 12.48, "film's_density_g/cm³": 5.44}, "charge": "+1", "hydrogen_is": "a hydroxyl", "atoms_within_4_Å_of_the_defect_or_described_below,_by_their_numbers_in_this_cell,_xyz_in_Å": "H 154: 0.00 0.00 0.00; O 93: -0.12 -0.98 -0.09; O 140: 0.66 1.63 0.01; Zn 51: 1.82 -1.10 0.62; O 137: -1.39 0.46 1.89; Zn 61: -0.21 -1.16 -2.10; Ga 14: -0.75 2.01 1.14; In 2: -2.40 -1.03 0.83; Zn 48: 0.50 2.00 -1.84; O 127: -0.83 0.72 -2.60; O 84: 2.50 0.38 1.73; Zn 68: 2.36 2.12 0.74; Zn 36: -2.43 1.47 -1.69; O 132: -1.97 2.68 -0.09; O 97: -3.45 0.46 -0.30; Zn 66: -0.57 -0.18 3.47; O 122: 1.64 -1.31 -2.86; Zn 28: -0.23 -3.12 1.88; O 119: 1.65 -2.89 1.49; O 130: -1.91 -2.02 -2.44; O 76: 2.23 1.51 -2.60; O 149: 3.53 -1.36 -0.21; O 101: 0.76 -3.66 -1.10; O 107: -0.15 3.02 2.52", "nuclei": [{"nucleus": "²H of atom 154", "is": "a hydroxyl's H", "neighbours_(and_how_many_O_each_metal_has)": "nearest O at 0.989 and 1.76 Å; its O has Zn at 2.02 Å (4 O), Zn at 2.08 Å (4 O), In at 2.46 Å (5 O)", "C_Q_MHz": {"r²SCAN": 0.224, "LAK": 0.222, "HSE06": 0.225}, "η": {"r²SCAN": 0.04, "LAK": 0.04, "HSE06": 0.04}}, {"nucleus": "¹⁷O of atom 93", "is": "a hydroxyl's O", "neighbours_(and_how_many_O_each_metal_has)": "Zn at 2.02 Å (4 O), Zn at 2.08 Å (4 O), In at 2.46 Å (5 O); H at 0.989 Å", "from_the_defect_Å": 0.99, "in_the_perfect_film": "Zn at 1.98 Å (4 O), Zn at 2.03 Å (5 O), Zn at 2.05 Å (4 O), In at 2.18 Å (5 O)", "moved_from_there_Å": 0.42, "in_the_perfect_film_in_r²SCAN": {"C_Q_MHz": 4.89, "η": 0.43}, "C_Q_MHz": {"r²SCAN": -3.83, "LAK": -4.19, "HSE06": -3.89}, "η": {"r²SCAN": 0.58, "LAK": 0.53, "HSE06": 0.56}}, {"nucleus": "⁶⁷Zn of atom 28", "is": "the most changed metal within 4 Å", "neighbours": "O at 1.86, 1.89 and 1.93 Å; nearest metal Ga at 2.98 Å", "from_the_defect_Å": 3.65, "in_the_perfect_film": "O at 1.92, 1.97, 2.02 and 2.05 Å; nearest metal In at 2.90 Å", "moved_from_there_Å": 0.53, "in_the_perfect_film_in_r²SCAN": {"C_Q_MHz": 17.2, "η": 0.75}, "C_Q_MHz": {"r²SCAN": 52.5, "LAK": 53.4, "HSE06": 53.0}, "η": {"r²SCAN": 0.27, "LAK": 0.26, "HSE06": 0.29}}], "other_atoms_within_4_Å": {"columns": "the atom (and its neighbours), its distance from the defect in Å, C_Q in MHz in the perfect film in r²SCAN, the same here in r²SCAN, LAK and HSE06, and η here in r²SCAN", "rows": ["O 140 (GaZn2, was GaZn3) 1.76 2.57 3.22 3.00 3.35 0.63", "Zn 51 (4 O, was 5 O) 2.22 22.3 17.5 17.8 18.0 0.46", "O 137 (InGaZn) 2.39 3.94 4.81 4.52 5.00 0.26", "Zn 61 (4 O) 2.41 17.8 -15.7 -15.9 -16.4 0.69", "Ga 14 (4 O) 2.43 10.3 9.4 9.4 9.6 0.61", "In 2 (5 O) 2.74 219 -309 -307 -330 0.13", "Zn 48 (4 O) 2.77 -15.4 -15.2 -15.4 -15.8 0.80", "O 127 (GaZn3) 2.83 -3.04 -2.66 -2.62 -2.74 0.34", "O 84 (GaZn3) 3.06 3.57 3.75 3.51 3.90 0.54", "Zn 68 (4 O) 3.26 -21.2 22.3 22.7 22.7 0.82", "Zn 36 (4 O) 3.30 -17.8 -19.1 -19.4 -19.9 0.73", "O 132 (GaZn3) 3.33 2.41 -2.45 -2.36 -2.55 0.84", "O 97 (InGaZn2) 3.49 2.58 2.72 2.59 2.86 0.68", "Zn 66 (4 O) 3.52 31.2 -30.3 -30.6 -31.6 0.53", "O 122 (InGaZn2) 3.55 4.50 4.32 4.03 4.49 0.96", "O 119 (GaZn3) 3.65 3.32 2.49 2.38 2.60 0.39", "O 130 (GaZn2) 3.70 4.23 4.02 3.67 4.22 0.35", "O 76 (Ga2Zn) 3.74 4.05 3.88 3.58 4.07 0.78", "O 149 (Zn3) 3.79 3.48 2.10 1.83 2.26 0.22", "O 101 (InGaZn) 3.90 -4.40 -4.33 -4.12 -4.47 0.47", "O 107 (InGa2) 3.93 5.36 5.20 4.88 5.40 0.33"]}, "run_times": ["r²SCAN ground state, with core levels and field gradients, in VASP, 2 runs (154 to 155 atoms): 456 to 494 s each on 16 vCPUs (AMD EPYC).", "LAK ground state, with core levels and field gradients, in VASP (155 atoms): 676 s on 16 vCPUs (Intel Xeon).", "HSE06 ground state, with core levels and field gradients, in VASP (155 atoms): 3,727 s on 16 vCPUs (AMD EPYC)."]}